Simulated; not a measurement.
{"formula": "Ti2Cu2Zn", "space_group": "I4/mmm", "property": "Bader charges", "method": {"name": "r²SCAN, with Bader's analysis of the density", "program": "our DFT code", "known_error": "In our tests on over 100 crystals, our DFT code's and VASP's mean charges of an element differed by 0.01 e in the median, and by about 0.3 e at most, in perchlorates, where our DFT code's match a calculation with all the electrons."}, "notes": ["A Bader charge is not an oxidation state: in a salt it's usually smaller, and in an alloy it also counts how the atoms share the space.", "Our own script averages the atoms' charges, and gives any maximum of the density on a bond between two like atoms of a non-metal or metalloid to those atoms.", "Electrons between the atoms, as in an electride, count as an atom's unless the density has a maximum there."], "caution": "Some of these results are doubtful; see the notes after them.", "structure": {"cell": {"a": 2.988, "c": 15.776}, "sites": [["Ti", "4e", 0, 0, 0.1924], ["Cu", "4e", 0, 0, 0.41], ["Zn", "2a", 0, 0, 0]], "relaxed_in": "r²SCAN", "starting_structure": "a calculated one from the Alexandria database"}, "values": {"mean_charges_e": {"Ti": null, "Cu": -0.71, "Zn": 0.07}, "mean_basin_volumes_Å3": {"Ti": 12.7, "Cu": 15.4, "Zn": 13.0}, "electrons_outside_the_atoms_per_formula_unit": null}, "ground_state": {"method": "r²SCAN", "program": "our DFT code", "energy_above_hull_meV_per_atom": 49, "magnetic_order": "none"}, "notes_on_the_results": {"notes": ["The density has maxima away from the nuclei, whose 0.31 electrons per formula unit belong to no atom.", "Some are so faint that a small change of the density could remove them. Ti has +0.83 e with them and about +0.67 without, so its charge is not settled."]}, "run_times": {"this_property": ["Our DFT code, r²SCAN single point with Bader charges (5 atoms, 1,600 k-points): 26 s on 4 vCPUs (AMD EPYC)."]}}